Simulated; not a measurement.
{"formula": "CsCeCuS3", "space_group": "Cmcm", "property": "Seebeck coefficient against doping and temperature", "of": {"carriers": "electrons"}, "method": {"name": "Boltzmann equation at a constant relaxation time, on HSE06's bands with spin–orbit coupling, as our own script fitted them to its levels and r²SCAN's", "program": "The DFT code and BoltzTraP2 26.3.1", "known_error": "In our tests on 16 doped crystals with gaps under 1 eV in r²SCAN, it missed 66 measured coefficients by 20 μV/K in the median, and nine in ten by under 70."}, "notes": ["BoltzTraP2 interpolated the bands from 76 k-points that symmetry leaves distinct, and misses further points near the edges by about 5 meV.", "Each mass is that of one parabolic band with as many electrons and the same conductivity or Seebeck coefficient.", "While one sign of carrier conducts, the coefficient depends on how the relaxation time changes with energy, and not on its length. The second set of values has scattering in proportion to the density of states, which in doped crystals missed measurements by more, nearly always falling short, and sometimes had the wrong sign.", "Doping only moves the Fermi level in the static crystal's bands, which is crude at 10²¹ per cm³. Phonon drag and polarons are left out, and whether the crystal can be so doped or so heated isn't calculated.", "The remaining notes are on the crystal's structure and ground state.", "r²SCAN leaves the 4f electron of trivalent Ce at the Fermi level, which can make an insulator a metal. A partly filled 4f shell has several states in r²SCAN, and a calculation can end in one that is up to 0.1 eV per atom above the lowest.", "r²SCAN+rVV10 puts Cu's and Ag's filled d levels too high, so such a compound's gap is typically 0.6 to 1.1 eV too narrow, and can close."], "caution": "Some of these results are doubtful; see the notes after them.", "structure": {"cell": {"a": 4.023, "b": 15.088, "c": 10.41}, "sites": [["Cs", "4c", 0, 0.2606, 0.25], ["Ce", "4a", 0, 0, 0], ["Cu", "4c", 0, 0.5351, 0.25], ["S", "4c", 0, 0.9488, 0.25], ["S", "8f", 0, 0.3852, 0.5625]], "relaxed_in": "r²SCAN+rVV10", "starting_structure": "a calculated one from the Materials Project"}, "values": {"net_doping_per_cm3": [1e+18, 1e+19, 1e+20, 1e+21], "seebeck_coefficient_microvolt_per_K": {"300 K": [-789, -591, -393, -202], "600 K": [-844, -646, -447, -248], "900 K": [-858, -668, -470, -270]}, "seebeck_coefficient_with_scattering_by_density_of_states_microvolt_per_K": {"300 K": [-763, -565, -368, -185], "600 K": [-829, -630, -432, -234], "900 K": [-804, -654, -456, -256]}, "seebeck_coefficient_by_axis_microvolt_per_K": {"a": {"300 K": [-794, -596, -398, -202], "600 K": [-837, -639, -440, -240], "900 K": [-851, -660, -462, -262]}, "b": {"300 K": [-742, -544, -346, -157], "600 K": [-808, -610, -411, -214], "900 K": [-741, -640, -443, -244]}, "c": {"300 K": [-779, -580, -384, -202], "600 K": [-863, -664, -466, -270], "900 K": [-880, -687, -488, -289]}}, "conductivity_over_relaxation_time_1e18_per_ohm_m_s": {"300 K": [0.0029, 0.029, 0.29, 2.7], "600 K": [0.0025, 0.025, 0.25, 2.5], "900 K": [0.0021, 0.021, 0.21, 2.1]}, "conductivity_over_relaxation_time_by_axis_1e18_per_ohm_m_s": {"a": {"300 K": [0.0061, 0.061, 0.61, 6.0], "600 K": [0.0053, 0.053, 0.53, 5.1], "900 K": [0.0043, 0.043, 0.43, 4.1]}, "b": {"300 K": [0.00018, 0.0018, 0.018, 0.15], "600 K": [0.00011, 0.0011, 0.011, 0.1], "900 K": [8.5e-05, 0.00081, 0.0081, 0.076]}, "c": {"300 K": [0.0023, 0.023, 0.23, 2.1], "600 K": [0.0021, 0.021, 0.21, 2.1], "900 K": [0.002, 0.02, 0.2, 2.0]}}, "undoped_seebeck_coefficient_microvolt_per_K": {"900 K": 627}, "undoped_seebeck_coefficient_with_scattering_by_density_of_states_microvolt_per_K": {"900 K": 889}, "undoped_seebeck_coefficient_by_axis_microvolt_per_K": {"a": {"900 K": 619}, "b": {"900 K": 934}, "c": {"900 K": 468}}, "undoped_conductivity_over_relaxation_time_1e18_per_ohm_m_s": {"900 K": 0.00034}, "undoped_conductivity_over_relaxation_time_by_axis_1e18_per_ohm_m_s": {"a": {"900 K": 0.00067}, "b": {"900 K": 0.00013}, "c": {"900 K": 0.00023}}, "undoped_carriers_of_each_sign_per_cm3": {"900 K": 3.1e+16}, "fermi_level_above_the_conduction_band_bottom_eV": {"300 K": [-0.18, -0.12, -0.06, 0.01], "600 K": [-0.41, -0.29, -0.17, -0.04], "900 K": [-0.65, -0.47, -0.29, -0.11]}, "conductivity_mass_in_electron_masses": {"300 K": [9.8, 9.8, 9.9, 10], "600 K": [11, 11, 11, 11], "900 K": [13, 13, 13, 14]}, "seebeck_mass_in_electron_masses": {"300 K": [9.9, 9.9, 9.9, 9.7], "600 K": [7.6, 7.6, 7.5, 7.2], "900 K": [6.0, 6.0, 6.0, 5.8]}, "highest_power_factor_over_relaxation_time_1e10_W_per_m_K2_s": {"300 K": 11, "600 K": 15, "900 K": 15}, "doping_at_that_power_factor_per_cm3": {"300 K": 1e+21, "600 K": 1e+21, "900 K": 1e+21}, "seebeck_coefficient_at_that_power_factor_microvolt_per_K": {"300 K": -202, "600 K": -248, "900 K": -270}, "gap_of_these_bands_eV": 1.69}, "ground_state": {"method": "r²SCAN+rVV10", "program": "dft", "energy_above_hull_meV_per_atom": 0, "magnetic_order": "none"}, "notes_on_the_results": {"notes": ["The electrons are so heavy that they may hop rather than move in bands, which the calculation assumes.", "The bands are r²SCAN's, corrected by a fit to HSE06's own levels at 51 k-points. Near the edges the fit misses a point that is left out of it by about 18 meV, on average.", "The bands have a gap of 1.69 eV, against a gap of 0.76 eV in r²SCAN with spin–orbit coupling. HSE06 places f bands only roughly, so these results would be unreliable if the narrow f bands of Ce lay near a band edge, which this calculation doesn't tell.", "Within 0.3 eV of their bottom, the conduction bands have minima at the zone-boundary point k = (0.5, 0.5, 0) (one valley), at the zone-boundary point k = (0.5, 0.5, 0) (one valley, 0.04 eV higher), at the zone-boundary point k = (0.5, 0.5, 0) (one valley, 0.07 eV higher), at a point near k = (0.33, 0, 0) (2 valleys, 0.22 eV higher) and further off at other points. Here k is in the reciprocal axes of the conventional cell. Near the conduction band's bottom the fit misses one of HSE06's own levels by 64 meV, so a valley there may be only the fit's, and the electrons' masses and coefficients may be well off. Valleys with a barrier of under 15 meV between them count as one.", "The electrons are so heavy that their band is probably the f band of Ce, so these values are unreliable.", "At 900 K and light doping, the undoped crystal's own electrons and holes shrink the second set's values, which then hang on the gap.", "The undoped values hang on the gap, and the coefficient above all on the assumption that electrons and holes have the same relaxation time. At 900 K they hold only for a perfect crystal, since a real one's defects can outnumber so few carriers. At 900 K the coefficient can be tens of μV/K off, since the sums count no state over 18 kT from the Fermi level. At 300 and 600 K the gap is too wide for the sums to give them.", "The values without an axis are for grains of all orientations side by side. It can conduct under 5% as well along b as it does at best, so the coefficient there is of little use.", "The highest power factor is sought among the dopings of 10¹⁷ to 10²¹ per cm³ that give the coefficient the carriers' own sign, and leave the Fermi level within 0.5 eV of the gap. At 300, 600 and 900 K it is still rising at one of those limits.", "The remaining notes are on the crystal's structure and ground state.", "Its Ce comes out tetravalent, with no moment, which is doubtful in a compound without N, O, F or Cl: in our tests Ce was trivalent in all 30 such compounds that had a gap and a measured structure, though most of their formulas ask for that. So the real crystal, if it exists, may have moments on Ce, and then a narrower gap or none, whatever the method's usual error."]}, "run_times": {"this_property": ["r²SCAN single point, 2 runs (12 atoms): 32 s (48 k-points) and 58 s (120 k-points) on 4 vCPUs (AMD EPYC).", "r²SCAN single point with band energies (12 atoms, 80 k-points, bands at 99 k-points): 22 s on 16 vCPUs (AMD EPYC).", "r²SCAN single point with band energies (12 atoms, 80 k-points, bands at 4 k-points): 44 s on 4 vCPUs (AMD EPYC).", "r²SCAN+SOC single point with band energies, 5 runs (12 atoms, 81 k-points): from 16 s (bands at 9 k-points) to 28 s (bands at 59 k-points) on 16 vCPUs (AMD EPYC), summing to 1.9 min.", "Gaussian-process model of a hybrid's correction to the bands, 4 runs: 1 to 3 s each on 4 vCPUs (AMD EPYC), summing to 6 s.", "HSE06+SOC single point with band energies, 3 runs (12 atoms, 20 k-points, light settings): from 19 min (bands at 12 k-points) to 26 min (bands at 18 k-points) on 16 vCPUs (AMD EPYC), summing to 64 min.", "BoltzTraP2, band interpolation and Boltzmann transport (12 atoms, 24 bands, 76 irreducible k-points): 7 s on 4 vCPUs (AMD EPYC).", "BoltzTraP2, band interpolation and search for valleys (12 atoms, 24 bands, 76 irreducible k-points): 3 s on 4 vCPUs (AMD EPYC).", "Together these used 18 vCPU-hours."]}}